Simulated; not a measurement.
{"material": "amorphous SiO₂/largely crystalline HfO₂ with an oxide layer of Sr", "family": "dipole layers between amorphous silica and largely crystalline hafnia", "design": {"dopant": "Sr", "codopant": null, "share": 50}, "added_cations_1e14_per_cm2": {"Sr": 7.26}, "method": "Learned potentials made this structure. NEP89 quenched the two films, and PET-MAD relaxed them, and then, with every mass set to 25 u, melted the middle of the stack at 5000 K, held it at 3200 K for 4.5 ps, cooled it to 1400 K in 9 ps and then to 100 K, and relaxed it. r²SCAN at 500 eV (PAW, Γ point, dipole correction) then relaxed it for up to 12 steps, towards 0.12 eV/Å. Atoms tagged 0 stayed where the potentials put them, and those tagged 2 moved as one body. The undoped stacks' and crystalline oxides' values were calculated beforehand in the DFT code, with the same PAW files. A threshold shift is the vacuum step of a blank, which is the same stack with a layer of HfO₂, less this stack's.", "check_against_measurements": "This method missed its check: for six elements, differences between mean shifts were 0.32 V off, where 0.25 was allowed and predicting no change gives 0.44. That supports a large change's direction, and not its size. The other quantities are unchecked. Measured with Sr alone, in other stacks: the most negative of five caps of unknown dose (Kirsch et al., Applied Physics Letters, 2008), whose shifts were 0.25 to 0.6 V in size (Sivasubramani et al., VLSI Symposium 2007).", "limits": "There is no silicon channel, gate metal or fixed charge, and the layer was put at the interface by hand. The potentials have no explicit long-range electrostatics. PET-MAD's energies favour large dipoles more than r²SCAN's do, so it probably exaggerates differences between layers. The slab's free faces can set its gap. The melt's height is fixed by an assumed volume for each oxide, which the added thickness mostly repeats.", "note": "This is one small glass. Its step scatters from glass to glass by 0.6 to 1.2 V, depending on the layer, so only the mean of many is a prediction. A state's shares are as the DFT code divides it among the atoms, and another division would give other shares.", "zero_of_the_shifts": "The blank only adds HfO₂ to HfO₂, which should shift nothing, yet its vacuum step lies 0.26 ± 0.05 V from that of the stack with no layer, for an unknown cause. So the zero of these shifts is unsure by about that much, and those from the blank were mostly more negative than the measured ones.", "threshold_shift_of_all_cells_V": {"mean": -1.185, "standard_error": 0.085, "cells": 127, "mean_from_the_stack_with_no_layer": -0.909}, "r2SCAN": {"vacuum_step_hafnia_less_silica_eV": -0.239, "slab_gap_eV": 3.933, "highest_filled_state_shares": {"Si": 0.01, "O": 0.94, "Hf": 0.04, "Sr": 0.01}, "lowest_empty_state_shares": {"Si": 0.13, "O": 0.63, "Hf": 0.03, "Sr": 0.21}, "threshold_shift_V": -1.134, "largest_force_left_eV_per_angstrom": 0.065, "dopants": {"Sr": {"effective_coordination_number": 5.35, "oxygen_bond_angstrom": 2.562, "share_of_its_oxygens_on_Si": 0.53, "share_of_its_oxygens_on_Hf": 0.57}}, "Si_O_Si_bridges": 42, "oxygens_on_one_Si": 12, "O_O_bonds": 0}, "structure_from_the_learned_potentials": {"cell_angstrom": [10.5, 10.5, 29.0], "elements": "Si Si Si O Si O Si O O O O Si Si Si Si O O Si O Si Si O O Si O Si O O Si O O Si O Si O Si Si O Si Si Si O O O O O O O O Si O O O O Si O O O O O O O O O O O O O O O O O O Hf Hf O O O O O O O O O Hf O O O O O O O O Hf O O O Hf O Hf O O Hf O Hf Hf Hf O O O Hf O O Hf Hf O O Hf O O Hf Hf O O O Hf Hf O O Hf Hf O Hf O O O O Hf Hf O O Hf O O O O O Sr Sr O Sr O O Sr Sr Sr O Sr O Sr", "tags": "1011110001110111010111011010011010000100011100000101010010010000010101112111121121112221222121112212112211222222221122221121211112112121121212211111111111111111", "positions_angstrom": [[4.619, 6.222, 10.592], [4.583, 10.281, 6.148], [2.942, 6.547, 13.896], [0.551, 0.496, 11.306], [1.679, 10.155, 10.418], [8.908, 0.779, 9.776], [7.96, 3.932, 8.533], [3.571, 0.845, 5.39], [2.392, 4.998, 7.652], [3.32, 8.257, 13.64], [5.805, 6.941, 9.649], [7.903, 7.113, 16.297], [2.43, 1.911, 5.907], [3.863, 2.088, 13.033], [4.27, 3.266, 10.334], [2.757, 0.691, 9.747], [4.439, 0.126, 7.751], [1.952, 4.224, 11.91], [9.932, 1.533, 7.406], [9.174, 3.853, 11.577], [9.414, 0.718, 11.305], [5.044, 6.79, 12.004], [4.771, 2.489, 8.928], [3.722, 9.522, 12.649], [5.098, 4.625, 10.559], [3.667, 1.329, 8.552], [3.255, 6.425, 9.727], [2.744, 3.464, 5.478], [8.448, 7.494, 6.704], [8.512, 3.87, 10.07], [3.301, 0.541, 13.348], [3.612, 7.319, 6.435], [2.483, 5.656, 12.49], [7.721, 10.218, 5.966], [0.664, 5.128, 5.786], [2.115, 6.365, 8.483], [6.062, 6.389, 8.173], [8.297, 4.741, 12.52], [2.249, 4.91, 6.027], [8.604, 1.15, 8.26], [9.87, 1.815, 5.802], [2.698, 3.738, 10.522], [0.831, 9.161, 9.45], [9.161, 2.202, 12.016], [9.361, 3.34, 5.465], [0.924, 1.578, 5.337], [7.606, 2.42, 8.075], [9.434, 7.773, 7.982], [8.337, 8.736, 5.664], [10.277, 7.844, 9.392], [4.711, 6.505, 7.313], [4.528, 2.178, 11.517], [7.852, 10.403, 7.579], [8.545, 10.178, 12.142], [9.651, 4.77, 6.208], [9.295, 4.494, 7.781], [0.722, 6.508, 9.248], [6.132, 10.405, 5.621], [3.072, 6.178, 5.378], [1.552, 6.75, 14.693], [4.128, 8.732, 5.848], [7.008, 7.414, 7.398], [8.808, 6.131, 5.874], [6.715, 4.896, 8.163], [2.352, 7.602, 7.444], [2.608, 9.309, 11.452], [8.712, 0.802, 5.223], [5.281, 9.707, 12.351], [2.51, 1.845, 7.534], [9.402, 7.815, 10.721], [7.411, 5.757, 15.59], [0.34, 4.139, 11.713], [8.579, 1.669, 23.704], [8.338, 6.733, 19.62], [5.778, 1.668, 18.373], [0.454, 8.479, 16.695], [0.411, 9.96, 14.464], [8.549, 3.42, 21.749], [9.582, 5.168, 20.136], [9.816, 3.726, 15.173], [0.895, 8.655, 23.777], [1.684, 3.492, 18.252], [3.959, 5.209, 19.932], [4.526, 8.728, 20.113], [4.704, 5.157, 22.234], [8.583, 8.661, 23.713], [8.546, 10.408, 21.757], [9.586, 3.276, 18.083], [5.824, 3.411, 21.937], [3.334, 1.662, 23.716], [8.552, 6.919, 21.748], [4.444, 3.149, 17.976], [0.579, 6.914, 21.948], [0.588, 1.776, 18.488], [2.022, 1.655, 19.964], [7.113, 5.171, 19.311], [3.335, 8.652, 23.704], [7.293, 6.91, 23.33], [9.754, 1.574, 20.068], [9.959, 5.165, 22.235], [7.215, 1.766, 19.826], [7.183, 8.489, 19.658], [7.288, 3.415, 23.33], [3.3, 6.891, 21.756], [3.116, 7.067, 19.597], [8.265, 10.377, 19.624], [9.959, 8.66, 22.247], [3.294, 10.414, 21.759], [3.295, 3.402, 21.75], [3.333, 5.148, 23.71], [9.96, 1.663, 22.242], [0.892, 1.663, 23.772], [0.89, 5.163, 23.768], [7.291, 10.412, 23.338], [0.549, 8.687, 18.663], [7.066, 2.946, 17.399], [0.572, 3.413, 21.951], [2.044, 10.409, 23.347], [6.144, 8.658, 23.761], [0.573, 10.41, 21.964], [8.298, 3.532, 19.594], [3.218, 3.327, 19.522], [6.138, 5.162, 23.759], [9.552, 10.204, 18.12], [8.58, 5.169, 23.701], [8.809, 2.597, 16.309], [3.113, 10.472, 19.649], [2.02, 8.79, 20.062], [4.544, 1.636, 20.09], [2.043, 6.905, 23.341], [5.644, 8.828, 18.349], [9.652, 8.567, 20.118], [4.703, 1.662, 22.24], [6.908, 10.462, 18.053], [6.141, 1.668, 23.763], [8.606, 8.222, 15.288], [4.4, 10.482, 17.991], [4.711, 8.656, 22.237], [9.674, 9.926, 15.975], [5.818, 10.412, 21.953], [6.548, 7.728, 16.962], [2.043, 3.409, 23.338], [5.825, 6.907, 21.939], [4.072, 7.498, 17.876], [0.052, 1.408, 16.479], [4.121, 5.868, 14.717], [1.401, 6.784, 18.642], [10.321, 7.916, 13.279], [0.514, 5.386, 16.813], [5.039, 2.571, 13.977], [7.023, 8.39, 11.205], [8.318, 0.916, 15.253], [8.904, 6.824, 17.627], [6.821, 0.906, 13.421], [0.495, 1.842, 14.006], [2.588, 9.005, 15.966], [2.473, 3.035, 12.995], [5.45, 5.266, 17.196], [1.674, 10.417, 18.154], [6.134, 5.072, 13.579]]}, "structure_after_r2SCAN": {"cell_angstrom": [10.5, 10.5, 29.0], "elements": "Si Si Si O Si O Si O O O O Si Si Si Si O O Si O Si Si O O Si O Si O O Si O O Si O Si O Si Si O Si Si Si O O O O O O O O Si O O O O Si O O O O O O O O O O O O O O O O O O Hf Hf O O O O O O O O O Hf O O O O O O O O Hf O O O Hf O Hf O O Hf O Hf Hf Hf O O O Hf O O Hf Hf O O Hf O O Hf Hf O O O Hf Hf O O Hf Hf O Hf O O O O Hf Hf O O Hf O O O O O Sr Sr O Sr O O Sr Sr Sr O Sr O Sr", "tags": "1011110001110111010111011010011010000100011100000101010010010000010101112111121121112221222121112212112211222222221122221121211112112121121212211111111111111111", "positions_angstrom": [[4.598, 6.195, 10.581], [4.583, 10.281, 6.148], [2.753, 6.544, 13.854], [0.505, 0.54, 11.264], [1.619, 10.178, 10.39], [8.886, 0.801, 9.772], [7.96, 3.932, 8.533], [3.571, 0.845, 5.39], [2.392, 4.998, 7.652], [3.186, 8.231, 13.607], [5.806, 6.913, 9.663], [7.408, 7.353, 16.119], [2.43, 1.911, 5.907], [3.738, 2.058, 13.016], [4.206, 3.252, 10.325], [2.742, 0.679, 9.733], [4.439, 0.126, 7.751], [1.863, 4.195, 11.871], [9.932, 1.533, 7.406], [9.08, 3.872, 11.573], [9.368, 0.732, 11.305], [4.973, 6.72, 12.016], [4.771, 2.489, 8.928], [3.623, 9.468, 12.601], [5.049, 4.596, 10.542], [3.667, 1.329, 8.552], [3.246, 6.419, 9.714], [2.744, 3.464, 5.478], [8.448, 7.494, 6.704], [8.494, 3.857, 10.051], [3.261, 0.489, 13.305], [3.612, 7.319, 6.435], [2.356, 5.631, 12.444], [7.721, 10.218, 5.966], [0.664, 5.128, 5.786], [2.115, 6.365, 8.483], [6.062, 6.389, 8.173], [8.172, 4.825, 12.419], [2.249, 4.91, 6.027], [8.604, 1.15, 8.26], [9.87, 1.815, 5.802], [2.633, 3.724, 10.489], [0.78, 9.192, 9.405], [9.043, 2.214, 12.011], [9.361, 3.34, 5.465], [0.924, 1.578, 5.337], [7.606, 2.42, 8.075], [9.434, 7.773, 7.982], [8.337, 8.736, 5.664], [10.27, 7.851, 9.387], [4.711, 6.505, 7.313], [4.444, 2.156, 11.505], [7.852, 10.403, 7.579], [8.495, 10.156, 12.091], [9.651, 4.77, 6.208], [9.295, 4.494, 7.781], [0.723, 6.519, 9.243], [6.132, 10.405, 5.621], [3.072, 6.178, 5.378], [1.331, 6.793, 14.578], [4.128, 8.732, 5.848], [7.008, 7.414, 7.398], [8.808, 6.131, 5.874], [6.715, 4.896, 8.163], [2.352, 7.602, 7.444], [2.485, 9.282, 11.427], [8.712, 0.802, 5.223], [5.166, 9.597, 12.222], [2.51, 1.845, 7.534], [9.4, 7.798, 10.715], [7.054, 5.922, 15.497], [0.247, 4.099, 11.714], [7.912, 1.82, 23.477], [7.7, 6.919, 19.43], [5.138, 1.825, 18.092], [-0.026, 8.572, 16.437], [0.112, 10.189, 14.333], [7.882, 3.571, 21.522], [8.948, 5.33, 19.906], [9.21, 3.812, 14.965], [0.227, 8.806, 23.55], [1.036, 3.646, 18.043], [3.342, 5.348, 19.726], [3.888, 8.886, 19.872], [4.036, 5.308, 22.007], [7.915, 8.813, 23.486], [7.879, 10.56, 21.53], [8.919, 3.401, 17.872], [5.156, 3.562, 21.71], [2.666, 1.813, 23.489], [7.885, 7.071, 21.521], [3.793, 3.305, 17.741], [-0.088, 7.065, 21.721], [-0.036, 1.924, 18.31], [1.39, 1.802, 19.754], [6.504, 5.345, 19.035], [2.668, 8.804, 23.477], [6.626, 7.062, 23.103], [9.098, 1.691, 19.843], [9.292, 5.317, 22.008], [6.572, 1.968, 19.536], [6.538, 8.642, 19.446], [6.62, 3.566, 23.103], [2.633, 7.042, 21.529], [2.512, 7.203, 19.375], [7.649, 10.539, 19.384], [9.292, 8.812, 22.02], [2.626, 10.565, 21.532], [2.627, 3.553, 21.523], [2.666, 5.3, 23.483], [9.292, 1.814, 22.015], [0.225, 1.815, 23.545], [0.222, 5.314, 23.541], [6.623, 10.564, 23.111], [-0.078, 8.776, 18.426], [6.378, 3.055, 17.008], [-0.096, 3.564, 21.724], [1.377, 10.56, 23.12], [5.476, 8.81, 23.534], [-0.095, 10.562, 21.737], [7.664, 3.716, 19.399], [2.59, 3.475, 19.298], [5.471, 5.313, 23.532], [8.928, 10.292, 17.862], [7.912, 5.321, 23.474], [8.191, 2.685, 16.096], [2.478, 10.612, 19.418], [1.384, 8.918, 19.814], [3.904, 1.776, 19.836], [1.375, 7.056, 23.114], [5.041, 8.976, 18.117], [9.017, 8.726, 19.897], [4.035, 1.814, 22.013], [6.283, 10.615, 17.847], [5.473, 1.819, 23.536], [8.129, 8.404, 15.061], [3.763, 10.604, 17.719], [4.044, 8.808, 22.01], [9.247, 10.09, 15.759], [5.151, 10.563, 21.726], [6.002, 7.944, 16.693], [1.376, 3.56, 23.112], [5.158, 7.058, 21.712], [3.488, 7.627, 17.644], [-0.507, 1.567, 16.312], [3.896, 5.805, 14.662], [0.799, 6.882, 18.448], [10.192, 8.06, 13.21], [-0.16, 5.5, 16.696], [4.9, 2.568, 13.958], [7.016, 8.175, 11.422], [7.824, 0.971, 15.066], [8.382, 7.15, 17.49], [6.602, 0.902, 13.112], [0.245, 2.108, 14.063], [2.174, 9.133, 15.85], [2.353, 2.993, 12.949], [4.898, 5.393, 16.954], [1.03, 10.557, 17.948], [5.985, 4.984, 13.565]]}, "run_times": ["melt and quench of 2 cells with the learned potential PET-MAD, 64 runs (160 atoms): 2,060 to 5,392 s each on 4 vCPUs (AMD EPYC, Intel Xeon).", "r²SCAN relaxation, 127 runs (160 atoms): 83 to 706 s each on 16 vCPUs (AMD EPYC, Intel Xeon).", "HSE06 single point, 4 runs (160 atoms): 406 to 810 s each on 16 vCPUs (AMD EPYC, Intel Xeon)."]}